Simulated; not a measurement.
{"formula": "Gd2(CN2)NBr", "space_group": "Cmmm", "property": "altermagnetism and spin splitting", "method": {"name": "r²SCAN", "program": "dft", "known_error": "Its classing of a given order agreed with a second analysis for all 137 antiferromagnets in our tests, so it is as sure as the calculated order and structure."}, "notes": ["These values belong to the calculated collinear order, which may well not be the real one, and another order would have others.", "The remaining notes are on the crystal's structure and ground state.", "The gap in r²SCAN is typically 20 to 30% too narrow, by our tests.", "r²SCAN can choose the wrong magnetic order, or give one to a crystal that really has none."], "caution": "The crystal's structure or ground state is in some doubt; see the notes after the results.", "structure": {"cell": {"a": 9.314, "b": 13.211, "c": 3.777}, "sites": [["Gd", "4g", 0.2187, 0, 0], ["Gd", "4j", 0, 0.3668, 0.5], ["C", "4e", 0.25, 0.25, 0], ["N", "4h", 0.3463, 0, 0.5], ["N", "8p", 0.1705, 0.324, 0], ["Br", "4j", 0, 0.1267, 0.5]], "relaxed_in": "r²SCAN", "starting_structure": "a calculated one, made by putting other elements into a structure from the Materials Project or the Crystallography Open Database and relaxing it with the learned potential PET-OMat"}, "values": {"is_altermagnet": false, "largest_spin_moment_within_a_sphere_μB": 6.85}, "ground_state": {"method": "r²SCAN", "program": "dft", "energy_above_hull_meV_per_atom": 0, "magnetic_order": "antiferromagnetic", "kind_of_order_is_decided_in_this_method": false}, "notes_on_the_results": {"notes": ["In the calculated order, spins are opposed in all of the Gd2–Gd2 pairs at 3.52 Å and in half of the Gd1–Gd2 pairs at 3.68 Å. An element's sites are numbered as they come in the structure. The real crystal's pattern can be another.", "It isn't an altermagnet, since a translation takes one spin's atoms to the other's, which makes the two spins' bands the same at every k-point. None of the orders that were searched is one.", "The remaining notes are on the crystal's structure and ground state.", "The magnetic order is undecided, since the lowest states are too close to rank with confidence."]}}